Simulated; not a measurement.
{"series": "Wet etching by NH₃, with 3 further water molecules: Si–F, with OH or F on the centre", "what_changes": "the number of F groups on the centre", "about": "These values are gathered from the members' own records, and the series may have further members that aren't given here. A pair of members is compared in the methods that have both. The methods disagree on it if two put it in opposite orders, each by more than any stated margin, and it's otherwise too close to tell if one is within that margin. Signs are counted likewise. A percentage is null where the mean size is within the margin. Agreement between methods doesn't show that they're right.", "quantities": [{"quantity": "the free-energy barrier at 25 °C, in kJ/mol, as the largest rise from the separate reactants, their complex or an intermediate", "methods_and_checks": ["Each cluster is a free molecule, whose name gives the bond that breaks after a dash, or as atoms 1 and 2 of its SMILES, and one step's rate isn't a film's etch rate. The functionals' values are def2-TZVPD single points by PySCF 2.15.1, in SMD water unless another continuum is named, on B3LYP-D4's structures, which a learned potential proposed, and with B3LYP-D4's vibrations. Any CCSD(T) is Psi4 1.11's DLPNO, with MP2's correction to the basis limit and ωB97M-V's solvation. The separate reactants are the cluster alone, and the etchant with its waters, each at 1 mol/L but for water, which is pure. Every method's barrier is along the path whose top is the lowest found by ωB97M-V, though it may start from a minimum beside that path, and every method's highest free energy is on that same path, which needn't be the lowest by the other methods. These calculations missed their check against measurements. ωB97M-V's barriers are 13 kJ/mol (17%) off on average for molecules in water, and order 49 of 53 clearly different pairs rightly, but its differences are about as far off as the measured ones are large. Against films' etch rates it's 27 kJ/mol (30%) off for Si, Ge and their compounds, and 44 (54%) too low for metals' oxides. It orders only 24 of 35 clear pairs of films rightly, and wrongly makes nitride faster than silica in dilute HF, and Ge slower than Si in H₂O₂."], "members": [{"member": "Si(OH)₃–F", "note": "Associative.", "ωB97M-V": 71.4, "PBE0-D3(BJ)": 69.4, "r²SCAN-D4": 62.1, "LC-ωPBE-D3(BJ)": 70.7, "CCSD(T)": 82.2, "ωB97M-V in C-PCM": 74.6}, {"member": "SiF₃–F", "note": "Associative.", "ωB97M-V": 75.8, "PBE0-D3(BJ)": 77.7, "r²SCAN-D4": 73.8, "LC-ωPBE-D3(BJ)": 76.3, "CCSD(T)": 82.8, "ωB97M-V in C-PCM": 80.4}], "agreement": {"margin": 4.0, "all methods": {"on_each_member's_sign": {"agree": 2, "disagree": 0}, "on_each_pair's_order": {"agree": 0, "disagree": 0, "too_close_to_tell": 1}}, "PBE0-D3(BJ) against ωB97M-V": {"on_each_member's_sign": {"agree": 2, "disagree": 0}, "on_each_pair's_order": {"agree": 1, "disagree": 0}, "mean_difference": -0.05, "mean_absolute_difference_as_percent_of_the_mean_size": 2.6, "mean_absolute_difference_in_changes_between_members_as_percent_of_their_mean_size": 88.6}, "r²SCAN-D4 against ωB97M-V": {"on_each_member's_sign": {"agree": 2, "disagree": 0}, "on_each_pair's_order": {"agree": 1, "disagree": 0}, "mean_difference": -5.65, "mean_absolute_difference_as_percent_of_the_mean_size": 7.7, "mean_absolute_difference_in_changes_between_members_as_percent_of_their_mean_size": 165.9}, "LC-ωPBE-D3(BJ) against ωB97M-V": {"on_each_member's_sign": {"agree": 2, "disagree": 0}, "on_each_pair's_order": {"agree": 1, "disagree": 0}, "mean_difference": -0.1, "mean_absolute_difference_as_percent_of_the_mean_size": 0.8, "mean_absolute_difference_in_changes_between_members_as_percent_of_their_mean_size": 27.3}, "CCSD(T) against ωB97M-V": {"on_each_member's_sign": {"agree": 2, "disagree": 0}, "on_each_pair's_order": {"agree": 0, "disagree": 0, "too_close_to_tell": 1}, "mean_difference": 8.9, "mean_absolute_difference_as_percent_of_the_mean_size": 12.1, "mean_absolute_difference_in_changes_between_members_as_percent_of_their_mean_size": 86.4}, "ωB97M-V in C-PCM against ωB97M-V": {"on_each_member's_sign": {"agree": 2, "disagree": 0}, "on_each_pair's_order": {"agree": 1, "disagree": 0}, "mean_difference": 3.9, "mean_absolute_difference_as_percent_of_the_mean_size": 5.3, "mean_absolute_difference_in_changes_between_members_as_percent_of_their_mean_size": 31.8}}}, {"quantity": "the path's highest free energy above the separate reactants at 25 °C, in kJ/mol", "methods_and_checks": ["Each cluster is a free molecule, whose name gives the bond that breaks after a dash, or as atoms 1 and 2 of its SMILES, and one step's rate isn't a film's etch rate. The functionals' values are def2-TZVPD single points by PySCF 2.15.1, in SMD water unless another continuum is named, on B3LYP-D4's structures, which a learned potential proposed, and with B3LYP-D4's vibrations. Any CCSD(T) is Psi4 1.11's DLPNO, with MP2's correction to the basis limit and ωB97M-V's solvation. The separate reactants are the cluster alone, and the etchant with its waters, each at 1 mol/L but for water, which is pure. Every method's barrier is along the path whose top is the lowest found by ωB97M-V, though it may start from a minimum beside that path, and every method's highest free energy is on that same path, which needn't be the lowest by the other methods. These calculations missed their check against measurements. ωB97M-V's barriers are 13 kJ/mol (17%) off on average for molecules in water, and order 49 of 53 clearly different pairs rightly, but its differences are about as far off as the measured ones are large. Against films' etch rates it's 27 kJ/mol (30%) off for Si, Ge and their compounds, and 44 (54%) too low for metals' oxides. It orders only 24 of 35 clear pairs of films rightly, and wrongly makes nitride faster than silica in dilute HF, and Ge slower than Si in H₂O₂."], "members": [{"member": "Si(OH)₃–F", "ωB97M-V": 71.4, "PBE0-D3(BJ)": 69.4, "r²SCAN-D4": 62.1, "LC-ωPBE-D3(BJ)": 70.7, "CCSD(T)": 82.2, "ωB97M-V in C-PCM": 74.6}, {"member": "SiF₃–F", "ωB97M-V": 31.3, "PBE0-D3(BJ)": 32.5, "r²SCAN-D4": 29.1, "LC-ωPBE-D3(BJ)": 32.2, "CCSD(T)": 32.8, "ωB97M-V in C-PCM": 37.6}], "agreement": {"margin": 4.0, "all methods": {"on_each_member's_sign": {"agree": 2, "disagree": 0}, "on_each_pair's_order": {"agree": 1, "disagree": 0}}, "PBE0-D3(BJ) against ωB97M-V": {"on_each_member's_sign": {"agree": 2, "disagree": 0}, "on_each_pair's_order": {"agree": 1, "disagree": 0}, "mean_difference": -0.4, "mean_absolute_difference_as_percent_of_the_mean_size": 3.1, "mean_absolute_difference_in_changes_between_members_as_percent_of_their_mean_size": 8.0}, "r²SCAN-D4 against ωB97M-V": {"on_each_member's_sign": {"agree": 2, "disagree": 0}, "on_each_pair's_order": {"agree": 1, "disagree": 0}, "mean_difference": -5.75, "mean_absolute_difference_as_percent_of_the_mean_size": 11.2, "mean_absolute_difference_in_changes_between_members_as_percent_of_their_mean_size": 17.7}, "LC-ωPBE-D3(BJ) against ωB97M-V": {"on_each_member's_sign": {"agree": 2, "disagree": 0}, "on_each_pair's_order": {"agree": 1, "disagree": 0}, "mean_difference": 0.1, "mean_absolute_difference_as_percent_of_the_mean_size": 1.6, "mean_absolute_difference_in_changes_between_members_as_percent_of_their_mean_size": 4.0}, "CCSD(T) against ωB97M-V": {"on_each_member's_sign": {"agree": 2, "disagree": 0}, "on_each_pair's_order": {"agree": 1, "disagree": 0}, "mean_difference": 6.15, "mean_absolute_difference_as_percent_of_the_mean_size": 12.0, "mean_absolute_difference_in_changes_between_members_as_percent_of_their_mean_size": 23.2}, "ωB97M-V in C-PCM against ωB97M-V": {"on_each_member's_sign": {"agree": 2, "disagree": 0}, "on_each_pair's_order": {"agree": 1, "disagree": 0}, "mean_difference": 4.75, "mean_absolute_difference_as_percent_of_the_mean_size": 9.3, "mean_absolute_difference_in_changes_between_members_as_percent_of_their_mean_size": 7.7}}}, {"quantity": "the free energy of the whole reaction with the neutral reagent, between separate molecules with no explicit water at 25 °C, in kJ/mol", "methods_and_checks": ["Each cluster is a free molecule, whose name gives the bond that breaks after a dash, or as atoms 1 and 2 of its SMILES, and one step's rate isn't a film's etch rate. The functionals' values are def2-TZVPD single points by PySCF 2.15.1, in SMD water unless another continuum is named, on B3LYP-D4's structures, which a learned potential proposed, and with B3LYP-D4's vibrations. Any CCSD(T) is Psi4 1.11's DLPNO, with MP2's correction to the basis limit and ωB97M-V's solvation. The separate reactants are the cluster alone, and the etchant with its waters, each at 1 mol/L but for water, which is pure.", "Against eight measured equilibria, ωB97M-V's net reactions are 28 kJ/mol (109%) too favourable for the four in which HF replaces a borate's OH, and 6 (47%) off on average for the rest.", "Against the NBS tables (Wagman et al., J. Phys. Chem. Ref. Data 11, Suppl. 2, 1982), ωB97M-V in SMD hydrates a lone HF 14 kJ/mol (43%) too weakly, and a water 4 kJ/mol (16%) too strongly, which by itself makes the side with HF too high."], "members": [{"member": "Si(OH)₃–F", "ωB97M-V": 78.5, "PBE0-D3(BJ)": 75.1, "r²SCAN-D4": 83.5, "LC-ωPBE-D3(BJ)": 74.2, "CCSD(T)": 80.0, "ωB97M-V in C-PCM": 81.8}, {"member": "SiF₃–F", "ωB97M-V": 42.9, "PBE0-D3(BJ)": 40.0, "r²SCAN-D4": 49.4, "LC-ωPBE-D3(BJ)": 36.7, "CCSD(T)": 47.5, "ωB97M-V in C-PCM": 46.8}], "agreement": {"margin": 4.0, "all methods": {"on_each_member's_sign": {"agree": 2, "disagree": 0}, "on_each_pair's_order": {"agree": 1, "disagree": 0}}, "PBE0-D3(BJ) against ωB97M-V": {"on_each_member's_sign": {"agree": 2, "disagree": 0}, "on_each_pair's_order": {"agree": 1, "disagree": 0}, "mean_difference": -3.15, "mean_absolute_difference_as_percent_of_the_mean_size": 5.2, "mean_absolute_difference_in_changes_between_members_as_percent_of_their_mean_size": 1.4}, "r²SCAN-D4 against ωB97M-V": {"on_each_member's_sign": {"agree": 2, "disagree": 0}, "on_each_pair's_order": {"agree": 1, "disagree": 0}, "mean_difference": 5.75, "mean_absolute_difference_as_percent_of_the_mean_size": 9.5, "mean_absolute_difference_in_changes_between_members_as_percent_of_their_mean_size": 4.2}, "LC-ωPBE-D3(BJ) against ωB97M-V": {"on_each_member's_sign": {"agree": 2, "disagree": 0}, "on_each_pair's_order": {"agree": 1, "disagree": 0}, "mean_difference": -5.25, "mean_absolute_difference_as_percent_of_the_mean_size": 8.6, "mean_absolute_difference_in_changes_between_members_as_percent_of_their_mean_size": 5.3}, "CCSD(T) against ωB97M-V": {"on_each_member's_sign": {"agree": 2, "disagree": 0}, "on_each_pair's_order": {"agree": 1, "disagree": 0}, "mean_difference": 3.05, "mean_absolute_difference_as_percent_of_the_mean_size": 5.0, "mean_absolute_difference_in_changes_between_members_as_percent_of_their_mean_size": 8.7}, "ωB97M-V in C-PCM against ωB97M-V": {"on_each_member's_sign": {"agree": 2, "disagree": 0}, "on_each_pair's_order": {"agree": 1, "disagree": 0}, "mean_difference": 3.6, "mean_absolute_difference_as_percent_of_the_mean_size": 5.9, "mean_absolute_difference_in_changes_between_members_as_percent_of_their_mean_size": 1.7}}}]}